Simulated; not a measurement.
{"formula": "Ce3Co11B4", "space_group": "P6/mmm", "property": "relaxed structure and formation energy", "method": {"name": "r²SCAN", "program": "dft", "known_error": "On magnetic metals in our tests, it missed measured formation enthalpies by 0.08 eV per atom and volumes by 2% on average. Its competing phases and elements may have used any of our builds. Put on one zero, their energies agreed within 0.13 meV per atom in nine of ten, but about one magnetic run in fifty ended in another state."}, "notes": ["A learned potential took the relaxation's first steps, and DFT finished it. No distortion of lower symmetry was looked for, except any that an order of spins or orbitals brings, so the crystal may be unstable against one.", "The hull is built from a list of measured and predicted phases of these elements, in the same method. Most of those were relaxed by a learned potential and then loosely by DFT, which in a few left the potential's cell as it was.", "In our tests the cohesive energies of 22 transition metals missed by 0.4 eV per atom on average, and a compound carries its elements' errors in proportion.", "The states at the Fermi level are averaged over about 0.1 eV.", "A label such as Ce1 counts that element's sites, in the structure's order.", "The formation energy is relative to fcc Ce, ferromagnetic fcc Co (lower in r²SCAN than its usual form) and α-rhombohedral B.", "Our list of phases has no other structure of this formula, so none was compared.", "r²SCAN leaves the 4f electron of trivalent Ce at the Fermi level, which can make an insulator a metal. A partly filled 4f shell has several states in r²SCAN, and a calculation can end in one that is up to 0.1 eV per atom above the lowest. r²SCAN puts the magnetic metals Cr, Fe and Co too low in energy beside many of their compounds, so one that has been made can seem unstable, most of all where that element is among its competing phases. In our tests, the formation energies of CoSb, Co₂P, Zr₂Co, HfCo₂, FeGe, FeSi and Cr₃Si lay about 0.1 to 0.2 eV per atom above measured ones, but those of Pt's alloys with Cr or Fe (CrPt₃, FePt, FePt₃ and Fe₃Pt) lay about as far below.", "r²SCAN can give a metal moments that are too large, or that the real one lacks, and can choose the wrong order.", "The moment on Ce is the spin alone, without the orbital moment, which opposes the spin and is usually larger."], "caution": "Some of these results are doubtful; see the notes after them.", "structure": {"cell": {"a": 5.087, "c": 9.576}, "sites": [["Ce", "1a", 0, 0, 0], ["Ce", "2e", 0, 0, 0.3409], ["Co", "2c", "1/3", "2/3", 0], ["Co", "3g", 0.5, 0, 0.5], ["Co", "6i", 0.5, 0, 0.2039], ["B", "4h", "1/3", "2/3", 0.3505]], "relaxed_in": "r²SCAN", "before_relaxation": {"source": "a measured one from the Crystallography Open Database", "space_group": "P6/mmm", "cell": {"a": 5.045, "c": 9.925}, "sites": [["Ce", "1a", 0, 0, 0], ["Ce", "2e", 0, 0, 0.333], ["Co", "2c", "1/3", "2/3", 0], ["Co", "3g", 0.5, 0, 0.5], ["Co", "6i", 0.5, 0, 0.2], ["B", "4h", "1/3", "2/3", 0.35]]}}, "values": {"formation_energy_eV_per_atom": -0.273, "energy_above_hull_meV_per_atom": 11, "cohesive_energy_eV_per_atom": 5.2, "band_gap_eV": 0.0, "states_at_fermi_level_per_eV_per_atom": 0.58, "unenhanced_sommerfeld_coefficient_mJ_per_K2_per_mol_of_atoms": 1.37, "density_g_per_cm3": 8.6, "volume_Å3_per_atom": 11.92, "magnetic_order": "ferrimagnetic", "kind_of_order_is_decided_in_this_method": false, "net_moment_μB_per_formula_unit": 7.02, "dimensions_of_bonding": 3, "is_polar": false, "nearest_neighbours_Å": {"Co–B": 2.03, "Co–Co": 2.44, "Ce–Co": 2.86}, "neighbours": {"Ce1": "18 Co (6 at 2.94 and 12 at 3.21 Å) and 2 Ce at 3.26 Å", "Ce2": "12 Co (6 at 2.86 and 6 at 2.97 Å), 6 B at 2.94 Å and 2 Ce at 3.05 and 3.26 Å", "Co1": "9 Co (6 at 2.44 and 3 at 2.94 Å) and 3 Ce at 2.94 Å", "Co2": "4 B at 2.05 Å, 6 Co (4 at 2.54 and 2 at 2.84 Å) and 4 Ce at 2.97 Å", "Co3": "2 B at 2.03 Å (93° apart), 7 Co (2 at 2.44, 4 at 2.54 and 1 at 2.84 Å) and 4 Ce (2 at 2.86 and 2 at 3.21 Å)", "B": "6 Co (3 at 2.03 and 3 at 2.05 Å) and 3 Ce at 2.94 Å [BCo₆Ce₃ tricapped trigonal prism]"}, "lowest_mixture_of_other_formulas": [{"formula": "Ce2Co5B2", "space_group": "P6_3/mmc", "share_of_atoms": 0.5, "formation_energy_eV_per_atom": -0.306, "structure_is_from": "the Materials Project"}, {"formula": "CeCo3B2", "space_group": "P6/mmm", "share_of_atoms": 0.333, "formation_energy_eV_per_atom": -0.392, "structure_is_from": "the Materials Project"}, {"formula": "Co", "share_of_atoms": 0.167}], "energy_above_that_mixture_meV_per_atom": 11}, "measured": ["Measured at an unlisted temperature: a = 5.045 Å and c = 9.925 Å (Izvestiya Akademii Nauk SSSR, Neorganicheskie Materialy 10, 265, 1974; COD 1511636). The relaxed volume is 1.9% smaller. In the measured cell, the relaxed fractional coordinates put every atom within 0.08 Å of its measured place. One Ce atom's 2 nearest Ce in the measured crystal lie at a mean of 3.31 Å, and in the relaxed one the same atoms lie at a mean of 3.16 Å. Either the calculation or the measurement may be at fault, since published coordinates are often much less sure than the cell.", "Measured: saturation moment per atom 0.271 μB (20 K, neutron diffraction).", "Measured: volume 12.15 Å³/atom (diffraction)."], "notes_on_the_results": {"notes": ["The relaxed crystal is itself among the listed phases, one from the Materials Project, and the Materials Project or the COD lists a sample in its space group.", "The magnetic order is undecided, since the lowest states are too close to rank with confidence.", "In its magnetic order, a distortion strains the crystal by up to 0.4% and shifts atoms by up to 0.01 Å, which is averaged out in the structure that is given.", "The search for the ground state has two passes, and its times and messages cover both. That descent is used where it ends clearly lower. The competing phases had no such descent, so a magnetic one may have a lower state too, which would raise the crystal against it.", "The filling of the orbitals can lower the symmetry, and so split sites and k-points that would be equivalent. The space group, polarity and names of k-points here are those of the structure with any slight distortion averaged out. To within 0.01 Å, the relaxed atoms themselves have the space group Cmmm."]}, "run_times": {"relaxation_and_ground_state": ["r²SCAN single point, 9 runs (18 atoms, spin-polarised): from 55 s (75 k-points) to 6.0 min (240 k-points, light settings) on 4 vCPUs, summing to 22 min.", "r²SCAN single point, 9 runs (spin-polarised): from 60 s to 2.6 min (both of those: 18 atoms, 256 k-points, light settings) on 16 vCPUs (AMD EPYC), summing to 15 min.", "r²SCAN single point (36 atoms, 128 k-points, spin-polarised, light settings): 6.3 min on 32 vCPUs (Intel Xeon).", "r²SCAN relaxation, 3 runs (spin-polarised): from 58 s (18 atoms, 256 k-points, 2 steps) to 6.8 min (36 atoms, 128 k-points, 7 steps) on 16 vCPUs (AMD EPYC), summing to 10 min.", "r²SCAN relaxation, 2 runs (18 atoms, spin-polarised): 9.4 min (180 k-points, 2 steps) and 13 min (256 k-points, 6 steps) on 4 vCPUs (Intel Xeon).", "r²SCAN single point (18 atoms, 256 k-points, light settings): 17 s on 4 vCPUs (AMD EPYC).", "r²SCAN single point, 65 runs (spin-polarised, light settings): from 15 s to 2.0 min (both of those: 18 atoms, 256 k-points) on 16 vCPUs (AMD EPYC), summing to 49 min.", "r²SCAN single point, with its SCF unconverged (18 atoms, 256 k-points, spin-polarised, light settings): 6.7 min on 4 vCPUs (AMD EPYC).", "r²SCAN relaxation (18 atoms, 256 k-points, spin-polarised, 7 steps): 75 s on 16 vCPUs (AMD EPYC).", "r²SCAN search for the lowest filling of the orbitals, 3 runs (spin-polarised): from 47 s (18 atoms, 240 k-points, light settings) to 14 min (36 atoms, 128 k-points, light settings) on 4 vCPUs (Intel Xeon), summing to 18 min.", "r²SCAN relaxation, 4 runs (18 atoms, spin-polarised): from 62 s (180 k-points, 2 steps) to 24 min (256 k-points, 7 steps) on 4 vCPUs (Intel Xeon), summing to 29 min.", "r²SCAN relaxation, 7 runs (spin-polarised): from 38 s (18 atoms, 500 k-points, 2 steps) to 3.7 min (36 atoms, 120 k-points, 7 steps) on 16 vCPUs (Intel Xeon), summing to 14 min.", "r²SCAN single point, 75 runs (light settings): from 26 s (18 atoms, 240 k-points) to 16 min (18 atoms, 240 k-points, spin-polarised) on 4 vCPUs (Intel Xeon), summing to 6.0 h.", "r²SCAN single point (36 atoms, 120 k-points, spin-polarised, light settings): 2.6 min on 16 vCPUs (Intel Xeon).", "r²SCAN single point with band energies (18 atoms, 480 k-points, bands at 208 k-points, spin-polarised): 4.7 min on 4 vCPUs (Intel Xeon).", "Together these used 59 vCPU-hours."]}}